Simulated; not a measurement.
{"formula": "Bi4Ti3O12", "space_group": "Cc", "property": "electronic permittivity and Born charges", "method": {"name": "HSE06 perturbation theory, with the ions held, on the structure from r²SCAN", "program": "dft", "known_error": "In our tests of HSE06 on 19 crystals without moments, the electronic permittivity was typically 2% from the measured one, and at worst 35% too low."}, "notes": ["The indices and the reflectance, at normal incidence, hold well below the gap and above the vibrations, and the polarisability is by Clausius and Mossotti's relation. A single permittivity is a mean over directions, and the single index and the reflectance follow from the mean electronic permittivity. The principal indices are listed lowest first, and the birefringence is their spread.", "Tensors have x along a and y in the plane of a and b, and a Born tensor is that of the atom at its site's listed position, with a row for each direction of the field. An element's sites are numbered in the structure's order.", "The structure's stability wasn't tested in HSE06.", "The values leave out spin–orbit coupling.", "The remaining notes are on the crystal's structure and ground state.", "With spin–orbit coupling a gap in r²SCAN is usually too narrow, so it needn't be nearer the real one than the gap without."], "caution": "The crystal's structure or ground state is in some doubt; see the notes after the results.", "values": {"electronic_permittivity": 5.79, "refractive_index": 2.41, "principal_refractive_indices": [2.378, 2.389, 2.452], "birefringence": 0.074, "reflectance_below_the_gap": 0.17, "electronic_polarisability_Å3_per_formula_unit": 35.9, "electronic_permittivity_tensor": [[5.67, 0, 0.02], [0, 6.01, 0], [0.02, 0, 5.7]], "born_charges_e": [{"site": "Bi1", "mean": 4.76, "tensor": [[4.62, 0.58, -0.58], [0.37, 4.79, 0.15], [-0.09, 0.16, 4.87]]}, {"site": "Bi2", "mean": 4.69, "tensor": [[4.33, -0.38, 0.56], [-0.26, 4.82, 0.05], [0.15, 0.01, 4.94]]}, {"site": "Bi3", "mean": 4.81, "tensor": [[4.7, 0.1, 0.2], [-0.15, 5.15, 0.04], [-0.04, -0.14, 4.59]]}, {"site": "Bi4", "mean": 4.95, "tensor": [[4.62, 0.18, -0.06], [0.09, 5.27, -0.25], [0.21, -0.19, 4.95]]}, {"site": "Ti1", "mean": 5.37, "tensor": [[5.57, 0.23, 0.45], [0.06, 5.45, -0.14], [0.2, 0.1, 5.1]]}, {"site": "Ti2", "mean": 5.81, "tensor": [[5.19, 0.45, 0.26], [-0.09, 6.67, 0.2], [0.08, -0.08, 5.56]]}, {"site": "Ti3", "mean": 5.57, "tensor": [[5.59, 0.27, -0.65], [0.24, 5.87, 0.26], [-0.26, -0.12, 5.26]]}, {"site": "O1", "mean": -2.96, "tensor": [[-2.72, -0.18, -0.09], [-0.5, -3.12, 0.06], [-0.07, 0.12, -3.03]]}, {"site": "O2", "mean": -2.87, "tensor": [[-2.68, -0.23, 0.02], [-0.43, -2.93, 0.11], [0.03, 0.06, -3.01]]}, {"site": "O3", "mean": -2.79, "tensor": [[-4.56, -0.5, -0.59], [-0.47, -1.86, 0.1], [-0.34, 0.11, -1.96]]}, {"site": "O4", "mean": -2.97, "tensor": [[-2.24, 0.72, 0.18], [0.6, -3.62, 1.2], [0.2, 1.37, -3.05]]}, {"site": "O5", "mean": -3.02, "tensor": [[-2.12, 0.35, -0.29], [0.51, -3.51, 0.75], [-0.21, 0.64, -3.43]]}, {"site": "O6", "mean": -3.03, "tensor": [[-3.41, 0.53, -0.52], [0.54, -2.84, -0.48], [-0.34, -0.49, -2.84]]}, {"site": "O7", "mean": -3.11, "tensor": [[-2.52, 0.48, -0.07], [0.6, -4.03, -1.46], [0.14, -1.42, -2.78]]}, {"site": "O8", "mean": -3.16, "tensor": [[-2.15, -0.37, -0.34], [-0.46, -3.78, -1.56], [-0.37, -1.38, -3.54]]}, {"site": "O9", "mean": -3.05, "tensor": [[-3.35, 0.3, 0.37], [0.36, -2.9, 0.53], [0.25, 0.67, -2.9]]}, {"site": "O10", "mean": -3.09, "tensor": [[-2.14, 0.38, 0.53], [0.46, -3.57, -0.79], [0.39, -0.68, -3.55]]}, {"site": "O11", "mean": -3.0, "tensor": [[-2.27, 0.69, -0.1], [0.48, -3.75, -1.38], [-0.34, -1.46, -2.98]]}, {"site": "O12", "mean": -2.92, "tensor": [[-4.46, -0.85, 0.72], [-0.82, -2.11, -0.19], [0.4, -0.24, -2.18]]}]}, "measured": ["Measured on Bi4Ti3O12 (phase not stated): refractive index 2.6725 (at 589 nm).", "Measured on Bi4Ti3O12 (phase not stated): refractive index 2.59 (single crystal)."], "structure": {"cell": {"a": 33.182, "b": 5.397, "c": 5.457, "beta": 90.08}, "sites": [["Bi", "4a", 0, 0.2411, 0], ["Bi", "4a", 0.0768, 0.2506, 0.4926], ["Bi", "4a", 0.2231, 0.2552, 0.474], ["Bi", "4a", 0.3564, 0.2501, 0.4682], ["Ti", "4a", 0.161, 0.2487, 0.9239], ["Ti", "4a", 0.2917, 0.2468, 0.9266], ["Ti", "4a", 0.4182, 0.2478, 0.921], ["O", "4a", 0.0394, 0.4969, 0.2196], ["O", "4a", 0.0395, 0.0021, 0.7149], ["O", "4a", 0.1088, 0.2155, 0.9177], ["O", "4a", 0.1687, 0.4665, 0.6263], ["O", "4a", 0.1787, 0.0148, 0.1738], ["O", "4a", 0.234, 0.3142, 0.879], ["O", "4a", 0.2844, 0.0405, 0.6053], ["O", "4a", 0.3014, 0.4702, 0.1718], ["O", "4a", 0.3503, 0.1766, 0.8757], ["O", "4a", 0.4014, 0.4706, 0.1771], ["O", "4a", 0.4148, 0.0499, 0.6033], ["O", "4a", 0.471, 0.301, 0.9094]], "relaxed_in": "r²SCAN", "starting_structure": "a calculated one from the Materials Project"}, "ground_state": {"method": "r²SCAN", "program": "dft", "energy_above_hull_meV_per_atom": 0, "magnetic_order": "none"}, "notes_on_the_results": {"notes": ["The remaining notes are on the crystal's structure and ground state.", "The ground state's band edges weren't searched for again with spin–orbit coupling, so its gap with that may be too wide.", "Without spin–orbit coupling, a wide gap in r²SCAN of an oxide of Bi is typically within about 10% of the measured edge of absorption."]}, "run_times": {"this_property": ["HSE06 single point (38 atoms, 20 k-points): 68 s on 16 vCPUs (AMD EPYC).", "HSE06 DFPT permittivity and Born charges with their ground state (38 atoms, 20 k-points, further k-points of its own for the field's response): 5.4 min on 32 vCPUs (AMD EPYC).", "Together these used 3.2 vCPU-hours."]}}